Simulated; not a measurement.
{"formula": "Ba2GeAs2", "space_group": "P2_1/c", "property": "point defect", "of": {"defect": "Ge vacancy"}, "method": {"name": "HSE06 supercell at one k-point, with the atoms held where r²SCAN+rVV10 left them after a search in PBEsol, and corrected for its size", "program": "VASP 6.6.1, with our DFT code for the band gap and the permittivities, and pydefect 0.10.1 for the correction"}, "notes": ["Charges from +2 to −4 were calculated, in a supercell of 60 atoms whose images lie 9.7 Å apart. There, at one mean-value k-point, away from Γ, VASP relaxed 39 defect structures with PBEsol, and then, with r²SCAN+rVV10, the best at each charge that the defect held. A relaxation stops, often at its first step in the second functional, once it is predicted to gain under 4 meV more in the first or 8 meV in the second, and that gain is counted. One that runs out of steps may have up to 50 meV left. The size correction (after Kumagai and Oba) uses a static permittivity of 14.9 to 18.9 by axis.", "At the higher charges, the vacancy's holes can bond the anions around it in many ways. So further starting structures brought those anions together, or moved one towards the empty site. The most promising new structures, if any, were also relaxed in r²SCAN+rVV10, and count where it finds them clearly lower. A still lower one isn't ruled out.", "Only the nearest neighbours are listed, so longer bonds may be left out."], "caution": "The crystal's structure or ground state is in some doubt; see the notes after the results.", "values": {"host_band_gap_eV": 0.91, "stable_charges": null, "transition_levels": [{"charges": "+2/0", "above_valence_band_eV": null, "below_conduction_band_eV": null}, {"charges": "0/-2", "above_valence_band_eV": null, "below_conduction_band_eV": null}]}, "structure": {"cell": {"a": 8.743, "b": 9.69, "c": 7.662, "beta": 106.04}, "sites": [["Ba", "4e", 0.0034, 0.1418, 0.2577], ["Ba", "4e", 0.4824, 0.6625, 0.1022], ["Ge", "4e", 0.3604, 0.0318, 0.9756], ["As", "4e", 0.2363, 0.6003, 0.6637], ["As", "4e", 0.2436, 0.099, 0.6671]], "relaxed_in": "r²SCAN+rVV10", "starting_structure": "a calculated one from the Materials Project"}, "ground_state": {"method": "r²SCAN+rVV10", "program": "our DFT code", "energy_above_hull_meV_per_atom": 0, "magnetic_order": "none"}, "notes_on_the_results": {"notes": ["VASP then ran HSE06 on five of the defect's structures and on the perfect cell, with the atoms held. Those are the states that were stable in r²SCAN or might become so, and the hybrid hasn't tested any other charge. The valence-band top is the perfect cell's highest level, moved by r²SCAN's step from its k-point to the true top, and the gap of 0.9 eV is HSE06's by our DFT code.", "As the Fermi level rises through the gap, the defect's charge seems to go from +2 to 0, then −2. (+2/0) isn't settled: at a charge of +1, the search for a trapped electron found only one that has at most a quarter of its orbital on any one atom, and whose depth this method can't give. Such a carrier can still be a small polaron that one atom shares with its neighbours. By r²SCAN or r²SCAN+rVV10, with the self-interaction taken out, most that we examined had over two thirds of their orbital on seven atoms. Whatever that state's energy, the charges +2 and 0 cross 0.44 eV above the valence-band top and 0.47 eV below the conduction-band bottom. The charge of 0 may not be stable at all, since the state at a charge of +1 may lie lower. (0/−2) isn't settled: at a charge of −1, its hole might trap itself in so polar a crystal, and no distortion that would trap it was calculated. Whatever that state's energy, the charges 0 and −2 cross 0.77 eV above the valence-band top and 0.14 eV below the conduction-band bottom. The charge of 0 may not be stable at all, since the state at a charge of −1 may lie lower.", "Counting from the valence-band top, the study from r²SCAN+rVV10's energies, in the same gap, has (+2/0) unsettled at 0.37 eV; (0/−2) unsettled at 0.67 eV.", "At a charge of −2, its 2 nearest As (at first 2.40 Å away) move by 0.1 to 0.5 Å outwards, and its nearest Ge (at first 2.44 Å away) moves about 0.2 Å outwards, and one As and one Ge have formed a bond of 2.67 Å. At a charge of 0, one As atom nearby moves 2.2 Å, into the empty site, and then has 1 As at 2.47 Å and 1 Ge at 2.67 Å. At a charge of +2, one As atom nearby moves 2.2 Å, into the empty site, and then has 1 As at 2.40 Å and 1 Ge at 2.41 Å.", "The remaining notes are on the crystal's structure and ground state.", "At its size, the gap in r²SCAN+rVV10 is typically 20 to 40% too narrow, by our tests, and can be under half the real one."], "on_the_method": {"known_error": "This sort of defect wasn't checked systematically, but donors' levels deeper than 0.1 eV were 0.3 eV from measured ones on average, and anion vacancies' 0.5 eV."}}, "run_times": {"this_property": ["Our DFT code, r²SCAN single point (20 atoms, 16 k-points): 16 s on 4 vCPUs (AMD EPYC).", "Our DFT code, r²SCAN single point (20 atoms, 72 k-points): 14 s on 16 vCPUs (AMD EPYC).", "Our DFT code, r²SCAN single point with band energies, 3 runs (20 atoms, 40 k-points): from 13 s (bands at 29 k-points) to 34 s (bands at 99 k-points) on 16 vCPUs (AMD EPYC), summing to 62 s.", "Our DFT code, HSE06 single point with band energies (20 atoms, 24 k-points, bands at 3 k-points): 4.5 min on 32 vCPUs (AMD EPYC).", "Our DFT code, r²SCAN single point with band energies (20 atoms, 36 k-points, bands at 4 k-points): 10 s on 16 vCPUs (Intel Xeon).", "Our DFT code, r²SCAN DFPT Γ-point phonons, permittivity and Born charges with their ground state (20 atoms, 40 k-points, further k-points of its own for the field's response): 3.9 min on 16 vCPUs (AMD EPYC).", "pydefect, finite-size charge corrections, 56 runs: 2 to 7 s each on 4 vCPUs (AMD EPYC), summing to 2.7 min.", "Its runs, timed or not, include those on the perfect crystal, and the semilocal search for the defect's structures."]}}